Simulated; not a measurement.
{"formula": "Ag4TiS5", "space_group": "I4", "property": "spin–orbit splittings at the band edges", "method": {"name": "r²SCAN with spin–orbit coupling", "program": "dft", "known_error": "In our tests on 11 semiconductors with no atom heavier than tellurium, r²SCAN's split-off energies were typically 5% under the measured ones (in Carrier and Wei, arXiv:cond-mat/0403409), while its gaps are usually too narrow, and its spin splittings have had only one test against measurement (Sakano et al., arXiv:1205.3005)."}, "notes": ["The bands, and so the gap, were made self-consistent with spin–orbit coupling, with no atom moved.", "Coordinates of k are in the reciprocal axes of the conventional cell.", "The remaining notes are on the crystal's structure and ground state.", "r²SCAN puts Cu's and Ag's filled d levels too high, so such a compound's gap is typically 0.6 to 1.1 eV too narrow, and can close."], "caution": "Some of these results are doubtful; see the notes after them.", "structure": {"cell": {"a": 7.842, "c": 6.465}, "sites": [["Ag", "8c", 0.0965, 0.3039, 0], ["Ti", "2a", 0, 0, 0.4742], ["S", "2a", 0, 0, 0.1222], ["S", "8c", 0.0916, 0.2743, 0.5913]], "relaxed_in": "r²SCAN", "starting_structure": "a calculated one from the Alexandria database"}, "values": {"r²SCAN_gap_without_the_coupling_eV": 0.19, "r²SCAN_gap_with_the_coupling_eV": 0.19, "valence_top_at": "near k = (0.01, 0, 0.53)", "conduction_bottom_at": "Γ", "valence_spin_splitting_meV": 6, "conduction_spin_splitting_meV": 0, "conduction_spin_splitting_coefficient_α_eV_Å": 0.13}, "ground_state": {"method": "r²SCAN", "program": "dft", "energy_above_hull_meV_per_atom": 75, "magnetic_order": "none"}, "notes_on_the_results": {"notes": ["r²SCAN's gap with the coupling, 0.19 eV, is well under HSE06's with spin–orbit coupling, 0.41, which can make the spin splittings many times too large.", "Without the coupling, neither edge is a threefold level that lies clear of the other bands, so no split-off energy is given.", "Spins at the valence edge: the band's two branches lie 6.1 meV apart. The edge is a valley away from the k-points at which time reversal makes them meet, so it has no linear coefficient. Of such points the band comes nearest to the edge at the zone-boundary point k = (0.5, 0.5, 0), 214 meV lower, near which its branches part by 2αk, with α of 0.27 eV Å roughly along [1 0 0], 0.12 roughly along [0 1 0], and next to nothing at right angles to both.", "Spins at the conduction edge: the band's two branches lie within 1 meV of each other. Near Γ they part by 2αk, with a linear coefficient α of 0.13 eV Å across [0 0 1] and next to nothing along it. The spins mix Rashba's pattern with a radial one. Their component along any one axis makes up at most 50% of their squared length, with each direction of k weighted by its splitting squared. Rashba's pattern makes up 23% of the spins' squared length, with the same weights."]}, "run_times": {"this_property": ["r²SCAN+SOC single point with band energies (10 atoms, 96 k-points, with a search for the band edges over many further k-points): 24 s on 16 vCPUs (AMD EPYC)."]}}